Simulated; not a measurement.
{"formula": "Mg3PtAl3Sn2", "space_group": "P-62m", "property": "relaxed structure and formation energy", "method": {"name": "r²SCAN", "program": "dft", "known_error": "On alloys and other crystals with few anions or none in our tests, it missed measured formation enthalpies by 0.05 eV per atom and volumes by 1.5% on average. Its competing phases and elements may have used any of our builds. Put on one zero, their energies agreed within 0.13 meV per atom in nine of ten, but about one magnetic run in fifty ended in another state."}, "notes": ["A learned potential took the relaxation's first steps, and DFT finished it. No distortion of lower symmetry was looked for, except any that an order of spins or orbitals brings, so the crystal may be unstable against one.", "The values with spin–orbit coupling rest on a further run, with no atom moved. All the others leave it out.", "The hull is built from a list of measured and predicted phases of these elements, in the same method. Most of those were relaxed by a learned potential and then loosely by DFT, which in a few left the potential's cell as it was.", "In our tests the cohesive energies of 22 transition metals missed by 0.4 eV per atom on average, and a compound carries its elements' errors in proportion.", "The states at the Fermi level are averaged over about 0.1 eV.", "The formation energy is relative to hcp Mg, fcc Pt, fcc Al and grey Sn.", "Our list of phases has no other structure of this formula, so none was compared.", "r²SCAN puts grey tin, the reference for Sn, about 0.1 eV per atom too far below white tin, the metal (against the real difference in Mehl et al., arXiv:2010.07168). So a metal's formation energy can be about 0.1 eV too high for each Sn atom, as our fit to measured intermetallics also finds, with a wide scatter. That changes its energy above the hull only where elemental Sn is a competing phase."], "structure": {"cell": {"a": 7.142, "c": 4.057}, "sites": [["Mg", "3f", 0.3743, 0, 0], ["Pt", "1a", 0, 0, 0], ["Al", "3g", 0.7721, 0, 0.5], ["Sn", "2d", "1/3", "2/3", 0.5]], "relaxed_in": "r²SCAN", "before_relaxation": {"source": "a calculated one from the Alexandria database", "space_group": "P-62m", "cell": {"a": 7.196, "c": 4.075}, "sites": [["Mg", "3f", 0.3747, 0, 0], ["Pt", "1a", 0, 0, 0], ["Al", "3g", 0.7718, 0, 0.5], ["Sn", "2d", "1/3", "2/3", 0.5]]}}, "values": {"formation_energy_eV_per_atom": -0.407, "energy_above_hull_meV_per_atom": 49, "cohesive_energy_eV_per_atom": 3.53, "band_gap_eV": 0.0, "states_at_fermi_level_per_eV_per_atom": 0.15, "unenhanced_sommerfeld_coefficient_mJ_per_K2_per_mol_of_atoms": 0.35, "density_g_per_cm3": 5.43, "volume_Å3_per_atom": 19.91, "magnetic_order": "none", "formation_energy_with_spin_orbit_eV_per_atom": -0.407, "band_gap_with_spin_orbit_eV": 0.0, "states_at_fermi_level_with_spin_orbit_per_eV_per_atom": 0.15, "dimensions_of_bonding": 3, "is_polar": false, "nearest_neighbours_Å": {"Pt–Al": 2.6, "Mg–Pt": 2.67, "Al–Sn": 2.83}, "neighbours": {"Mg": "1 Pt at 2.67 Å, 4 Sn at 3.03 Å and 4 Al at 3.09 Å", "Pt": "6 Al at 2.60 Å and 3 Mg at 2.67 Å", "Al": "2 Pt at 2.60 Å, 2 Al at 2.82 Å, 2 Sn at 2.83 Å and 4 Mg at 3.09 Å", "Sn": "3 Al at 2.83 Å and 6 Mg at 3.03 Å"}, "shortest_distances_of_other_pairs_Å": {"Mg–Mg": 3.89}, "lowest_mixture_of_other_formulas": [{"formula": "Mg2Sn", "space_group": "Fm-3m", "share_of_atoms": 0.5, "formation_energy_eV_per_atom": -0.26, "structure_is_from": "the Materials Project"}, {"formula": "Pt8Al21", "space_group": "I4_1/a", "share_of_atoms": 0.403, "formation_energy_eV_per_atom": -0.809, "structure_is_from": "the Materials Project"}, {"formula": "Sn", "share_of_atoms": 0.056}, {"formula": "Al", "share_of_atoms": 0.042}], "energy_above_that_mixture_meV_per_atom": 49}, "notes_on_the_results": {"notes": ["No moments survive from a start with parallel spins."]}, "run_times": {"relaxation_and_ground_state": ["The learned potential PET-MAD, first guess at the structure, which DFT may not use (9 atoms): 17 s on 4 vCPUs (AMD EPYC).", "r²SCAN single point, 4 runs (9 atoms): from 11 s (225 k-points, light settings) to 19 s (588 k-points) on 4 vCPUs (AMD EPYC), summing to 66 s.", "r²SCAN relaxation (9 atoms, 243 k-points, 5 steps): 23 s on 4 vCPUs (AMD EPYC).", "r²SCAN relaxation (9 atoms, 588 k-points, 4 steps): 12 s on 16 vCPUs (AMD EPYC).", "r²SCAN single point with band energies (9 atoms, 360 k-points, bands at 120 k-points): 9 s on 16 vCPUs (AMD EPYC).", "r²SCAN single point with density of states (9 atoms, 112 k-points, 896-point k-mesh for the density of states): 22 s on 4 vCPUs (AMD EPYC).", "r²SCAN+SOC single point with density of states (9 atoms, 112 k-points, 896-point k-mesh for the density of states): 14 s on 16 vCPUs (AMD EPYC).", "Together these used 18 vCPU-minutes."]}}